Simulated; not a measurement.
{"material": "amorphous C₆₀H₄₀ at 1.812 g/cm³", "nominal_atomic_percent": {"C": 60.0, "H": 40.0}, "how_its_cells_were_made": "Learned potentials (NEPs) cooled 6 melts of about 140 atoms (starting temperature 4000 K) at 8.8 to 140 K/ps, at the stated density. Of several coolings of each, the amorphous one of lowest energy was annealed by the learned potential PET-MAD. The amorphous ones were 6 from NEP89. VASP, in r²SCAN+rVV10 without spin, then relaxed each glass's atoms at 0 K. Springs hindered gas molecules from forming while it was hot. The density is an input. So fast a quench leaves far more dangling bonds than a real film has, and the composition may really crystallise or unmix.", "remarks": ["Some of these results are doubtful; see the notes after them."], "cell": "Number 6 of 6. One cell's values scatter about the glass's.", "atoms_in_the_cell": {"C": 84, "H": 56}, "structure": {"method": "A learned potential's quench, last relaxed in r²SCAN+rVV10 by our DFT code.", "cubic_cell_side_angstrom": 9.92, "positions_angstrom": {"C": [[1.48, 4.52, 5.1], [3.28, 7.7, 4.21], [6.54, 6.07, 3.75], [1.17, 6.07, 3.14], [0.89, 4.4, 8.89], [6.18, 7.06, 1.52], [0.97, 9.79, 7.37], [4.47, 3.13, 4.25], [2.83, 9.42, 2.58], [0.57, 7.94, 1.69], [8.96, 9.22, 4.82], [9.05, 6.07, 1.84], [9.24, 6.96, 5.41], [0.33, 9.42, 9.74], [0.14, 2.61, 5.6], [6.07, 9.08, 0.17], [6.87, 8.13, 7.33], [2.54, 8.14, 3.11], [0.02, 5.42, 2.66], [1.46, 7.35, 2.61], [3.91, 4.06, 2.06], [7.17, 3.87, 4.39], [1.08, 2.74, 3.31], [3.48, 6.15, 6.05], [4.22, 2.84, 2.92], [5.12, 4.66, 1.34], [4.74, 6.69, 6.38], [1.63, 4.7, 6.51], [4.99, 7.97, 5.91], [8.28, 8.17, 0.69], [4.17, 2.29, 8.61], [4.65, 1.86, 9.9], [6.06, 4.56, 6.44], [0.07, 2.98, 6.94], [9.24, 9.86, 3.69], [2.59, 1.56, 6.85], [4.21, 8.57, 4.87], [1.74, 0.55, 6.45], [2.59, 0.91, 0.59], [8.56, 2.88, 0.02], [4.98, 2.35, 5.3], [8.83, 9.19, 9.78], [2.91, 1.73, 8.19], [8.08, 6.16, 8.32], [1.07, 0.21, 8.74], [2.15, 1.01, 9.16], [8.21, 0.55, 2.8], [5.88, 0.32, 6.46], [2.7, 5.49, 6.98], [5.24, 2.8, 7.89], [1.92, 5.62, 4.27], [0.84, 3.34, 4.66], [6.44, 2.62, 8.71], [7.35, 4.35, 5.78], [3.8, 1.47, 1.0], [3.79, 0.36, 3.19], [6.66, 4.73, 3.41], [1.0, 9.09, 0.99], [6.86, 8.06, 0.7], [6.75, 6.74, 7.87], [0.83, 4.02, 7.43], [4.66, 8.81, 9.67], [2.91, 6.46, 4.79], [9.24, 7.37, 1.39], [5.13, 0.94, 5.31], [4.09, 1.54, 2.41], [6.01, 8.75, 6.52], [5.14, 3.36, 6.53], [6.69, 0.4, 9.76], [6.39, 4.22, 2.03], [5.02, 6.19, 1.09], [0.22, 8.57, 6.98], [7.52, 2.5, 4.2], [7.65, 3.2, 8.81], [6.55, 7.11, 2.84], [6.03, 1.65, 9.73], [8.02, 0.27, 9.3], [9.91, 8.31, 5.51], [5.68, 5.82, 7.22], [2.11, 9.82, 1.42], [1.63, 5.68, 9.18], [2.94, 5.67, 8.44], [7.93, 1.98, 3.04], [4.4, 0.02, 4.44]], "H": [[7.9, 3.58, 6.31], [7.95, 3.94, 8.11], [8.53, 0.43, 1.77], [0.35, 9.91, 3.36], [4.24, 9.65, 9.12], [1.68, 1.83, 3.44], [7.92, 9.16, 5.15], [5.12, 5.41, 8.06], [3.14, 3.82, 1.33], [4.67, 7.99, 8.96], [8.82, 3.76, 0.61], [1.04, 6.55, 8.89], [1.33, 3.59, 9.47], [8.14, 5.58, 1.56], [1.67, 0.31, 5.4], [8.45, 1.03, 8.67], [0.94, 8.31, 4.98], [6.72, 6.35, 4.77], [9.42, 2.35, 7.6], [8.28, 7.05, 5.92], [7.94, 5.56, 9.22], [1.61, 3.4, 2.64], [7.06, 8.0, 3.18], [6.28, 6.96, 8.83], [7.98, 5.23, 5.81], [3.55, 4.85, 8.85], [9.51, 2.44, 9.63], [7.26, 9.92, 2.9], [7.5, 1.87, 5.08], [3.5, 4.81, 2.74], [8.08, 2.16, 0.66], [3.06, 2.15, 6.09], [4.13, 6.56, 1.61], [4.84, 6.33, 0.04], [8.75, 6.96, 8.6], [7.6, 8.73, 7.84], [9.82, 6.19, 5.9], [4.12, 3.8, 6.51], [6.34, 3.13, 2.06], [4.31, 4.17, 4.51], [5.33, 0.59, 7.37], [9.62, 1.67, 5.3], [0.16, 2.43, 2.82], [9.19, 8.54, 7.49], [3.48, 6.6, 8.59], [9.65, 4.46, 3.04], [8.1, 2.66, 2.24], [7.2, 4.43, 1.34], [3.97, 8.54, 0.55], [6.85, 0.8, 6.59], [9.04, 6.68, 4.39], [5.17, 4.2, 0.35], [8.6, 5.56, 7.58], [9.8, 4.53, 9.25], [0.79, 7.72, 7.37], [1.8, 5.77, 0.34]]}}, "density": {"method": "It's an input.", "g_per_cm3": 1.81}, "pressure": {"method": "The static pressure at that density, in r²SCAN+rVV10 by our DFT code.", "known_error": "It was within 1.5 GPa of VASP's in 19 films. It depends on the quench, and isn't a prediction of a deposited film's stress.", "gpa": 6.7}, "thermal_conductivity": {"method": "Calculated by the harmonic theory of Allen and Feldman, in r²SCAN+rVV10 without spin, by our plane-wave PAW DFT code. That relaxed the cell's atoms again at its volume, to 0.003 eV/Å, and found its force constants by perturbation theory, at 500 eV and the k-point (¼, ¼, ¼). They were interpolated to 4×4×4 wavevectors. The long-ranged forces of the Born charges are left out in this cell, where the filled and empty levels at that k-point, which may be a defect's, lie within 0.5 eV, and the levels there are smeared by 0.05 eV. A mode's diffusivity sums its couplings to the others by the heat flux, and we gave that sum's delta function a Gaussian's standard deviation of 2.5 meV, which is four spacings of the lower half of the modes. The modes have Bose–Einstein statistics, and the structure is frozen at every temperature. Anharmonicity, the long free paths of sound waves, any electrons' heat and a film's interfaces are left out.", "known_error": "It failed its check, and can read far too low. For 17 films of silicon nitride, silicon and carbon at room temperature, it gave a median 0.7 of the measured value, and 0.4 to 1.0 for eight in ten. It told them apart no better than one constant does. Hydrogenated silicon came out at a third of the measured value, and a bulk diamond-like carbon at under a tenth. Three carbon films read 0.8 to 1.5 at room temperature, and 0.4 to 0.9 at 100 K.", "at_300_k_w_per_m_k": 0.882, "along_x_y_and_z_at_300_k_w_per_m_k": [0.859, 0.911, 0.876], "by_temperature_w_per_m_k": {"100 K": 0.325, "150 K": 0.503, "200 K": 0.652, "250 K": 0.777, "300 K": 0.882, "400 K": 1.05, "500 K": 1.16, "600 K": 1.25}}, "notes_on_the_results": {"remarks": ["The cells together hold free molecules, which a real film might lose: 1 C2H6."]}, "run_times": ["r²SCAN+rVV10 relaxation, perturbation theory and Allen–Feldman sums in our DFT code (140 atoms): 575 s on 16 vCPUs (AMD EPYC)."]}